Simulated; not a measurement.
{"formula": "SrAl2GeO6", "space_group": "C2/c", "property": "point defect", "of": {"defect": "Mg on Al's site"}, "method": {"name": "r²SCAN supercell at one k-point, searched from several starting structures in PBEsol, corrected for its size, and set against HSE06's band edges", "program": "VASP 6.6.1, with our DFT code for the band edges and the permittivity, and pydefect 0.10.1 for the correction", "known_error": "Twenty-four acceptors' levels were 0.26 eV from measured ones on average, and mostly too deep; formation energies were 0.5 eV off for Schottky and Frenkel pairs, nearly all in halides, and a like calculation of neutral oxygen vacancies was 0.8 eV off."}, "notes": ["Charges from +1 to −1 were calculated, in a supercell of 80 atoms whose images lie 10.2 Å apart. There, at one mean-value k-point, away from Γ, VASP relaxed twelve defect structures with PBEsol, and then, with r²SCAN, the best at each charge that the defect held. A relaxation stops, often at its first step in the second functional, once it is predicted to gain under 4 meV more in the first or 8 meV in the second, and that gain is counted. One that runs out of steps may have up to 50 meV left. The size correction (after Kumagai and Oba) uses a static permittivity of 6.3 to 8.3 by axis.", "The remaining notes are on the crystal's structure and ground state.", "The gap in r²SCAN is typically 20 to 30% too narrow, by our tests."], "caution": "Some of these results are doubtful; see the notes after them.", "structure": {"cell": {"a": 9.625, "b": 10.931, "c": 5.618, "beta": 110.07}, "sites": [["Sr", "4e", 0, 0.1542, 0.25], ["Al", "8f", 0.2362, 0.08, 0.8419], ["Ge", "4e", 0, 0.6947, 0.25], ["O", "8f", 0.0779, 0.3739, 0.0439], ["O", "8f", 0.1354, 0.2117, 0.698], ["O", "8f", 0.179, 0.0229, 0.0849]], "relaxed_in": "r²SCAN", "starting_structure": "a calculated one from the Alexandria database"}, "values": {"host_band_gap_eV": 5.61, "stable_charges": [1, 0, -1], "transition_levels": [{"charges": "+1/0", "above_valence_band_eV": 0.88, "below_conduction_band_eV": 4.73}, {"charges": "0/-1", "above_valence_band_eV": 1.08, "below_conduction_band_eV": 4.54}], "formation_energy_with_fermi_level_at_valence_band_top_eV": {"+1": 2.04, "0": 2.92, "-1": 4.0}, "formation_energy_with_fermi_level_in_mid_gap_eV": 1.19, "growth_for_these_energies": {"favours_the_defect": "most", "chemical_potentials_from_elements_at_0_K_eV": {"Mg": -5.13, "Al": -6.63}, "in_equilibrium_with": ["the phases into which the crystal would decompose, in its place", "O₂ gas at 1000 K and 1 bar", "solid SrAl₁₂O₁₉ from the Materials Project", "solid Sr₂Al₂GeO₇ (structure by analogy)", "solid Sr₃Al₂Ge₄O₁₄ from our own calculations", "solid MgAl₂O₄ from the Materials Project"]}, "unpaired_electrons": {"+1": 0, "0": 1, "-1": 0}, "capture_of_a_carrier": {"charge_before": 0, "captures": "electron", "zero_phonon_line_eV": 4.54, "relaxation_energy_eV": 1.77, "mean_phonon_energy_meV": 53, "huang_rhys_factor": 33.5, "classical_barrier_to_nonradiative_capture_eV": 1.09, "emission_peak_if_radiative_eV": 2.77, "emission_width_at_300_K_eV": 0.82}}, "ground_state": {"method": "r²SCAN", "program": "our DFT code", "energy_above_hull_meV_per_atom": 60, "magnetic_order": "none"}, "notes_on_the_results": {"notes": ["Aligned by the mean electrostatic potential, HSE06's valence-band top lies 0.83 eV below r²SCAN's, and its conduction-band bottom 0.29 eV above r²SCAN's, whose gap is 4.49 eV with the supercell's settings. Unless it is said below, a deep level stays put while those edges move, so its depth changes by that edge's shift.", "At a charge of −1, it has 4 O at 1.91 to 1.95 Å, where Al had 4 O at 1.76 Å. At a charge of 0, with one unpaired electron and 88% of the atoms' spin on two O, it has 4 O at 1.90 to 1.94 Å, where Al had 4 O at 1.76 Å, and one O atom has moved 0.7 Å off its site. At a charge of +1, it has 4 O at 1.85 to 2.00 Å, where Al had 4 O at 1.76 Å, and one O atom has moved 1.2 Å off its site, and two O have formed a bond of 1.50 Å.", "These energies put the crystal 60 meV per atom above its competing phases of other formulas, so it is taken as level with them, which narrows the chemical potentials' range or fixes them.", "At a charge of 0 the defect can capture an electron from the conduction-band bottom, which frees 4.54 eV. The atoms then move, by 6.1 amu^½ Å in mass-weighted distance, and give 1.77 eV to phonons, so the emission peaks at 2.77 eV. Of that relaxation, 0.43 eV is the correction for the cell's size, mostly for the ions' polarisation beyond it. The motion and its forces are only those within the cell. By the forces that set off that motion, the phonons' mean energy is 53 meV, and so the Huang–Rhys factor is 34. That makes the band 0.72 eV wide at half its height in the cold, and 0.82 eV at 300 K. The two states' parabolas cross 1.1 eV up, which is the classical barrier to capture without light. Any error in HSE06's gap passes into these energies. Stiff modes rule the phonons' mean energy, so the Huang–Rhys factor is a lower bound. The electron is taken from its band's edge, though by this method it first traps itself in this crystal, by 0.81 eV, which would lower the zero-phonon line by as much. In our tests in GaN, this method's emission peaks were 0.15 to 0.9 eV too low.", "O₂ is taken as no richer than at 1000 K and 1 bar, and all else is at 0 K. With the Fermi level less than 1.62 eV below the conduction-band bottom its energy is below zero, so it would form until it had pushed the Fermi level back. No growth is in equilibrium with so unstable a crystal. Its own atoms' chemical potentials are on average 0.06 eV higher than those that are used, and one element's may be many times that, which would shift the formation energies, but not the levels.", "The charge 0 is stable by only 0.10 eV, which is within this method's error, so it may not be stable at all. This Mg has no valence electron left to give once the defect's charge is −1, so at +1 the further holes are on the host's atoms. Only the nearest neighbours are listed, so longer bonds may be left out. HSE06 often makes so wide a gap too narrow, by a few tenths of an eV or, in the widest, by over 2 eV, so levels may lie further from one edge or both than is given, and one just inside the true gap may be missed. The edges' error also passes into the formation energies of charged states, and of those with a shallow or localised carrier."]}, "run_times": {"this_property": ["Our DFT code, r²SCAN single point (20 atoms, 36 k-points): 25 s on 4 vCPUs (Intel Xeon).", "Our DFT code, HSE06 single point (20 atoms, 24 k-points): 62 s on 16 vCPUs (Intel Xeon).", "Our DFT code, r²SCAN single point with band energies (20 atoms, 75 k-points, bands at 4 k-points): 32 s on 4 vCPUs (Intel Xeon).", "Our DFT code, r²SCAN DFPT Γ-point phonons, permittivity and Born charges with their ground state (20 atoms, 36 k-points, further k-points of its own for the field's response): 82 s on 16 vCPUs (Intel Xeon).", "pydefect, finite-size charge corrections, 13 runs: 2 to 3 s each on 4 vCPUs (AMD EPYC), summing to 28 s.", "Its runs, timed or not, include those on the perfect crystal, and any on an element, but not those behind its hull of competing phases."]}}